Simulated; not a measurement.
{"material": "InAs₀.₆₂₅P₀.₃₇₅/Hg₀.₀₆₂₅Cd₀.₉₃₇₅S₀.₃₁₂₅Se₀.₆₈₇₅ on InAs(110)", "family": "junctions between semiconductors of different families", "design": {"substrate": "InAs", "face": "110", "first": "InAs0.625P0.375", "second": "Hg0.0625Cd0.9375S0.3125Se0.6875"}, "junction": "InAs₀.₆₂₅P₀.₃₇₅/Hg₀.₀₆₂₅Cd₀.₉₃₇₅S₀.₃₁₂₅Se₀.₆₈₇₅ on InAs(110)", "substrate": "InAs", "face": "110", "method": "VASP. Each layer is strained to the substrate's lattice and relaxed in r²SCAN+rVV10. Its band edges are HSE06's, plus the shift that spin–orbit coupling gives the valence edge in r²SCAN. A superlattice of the two, relaxed in r²SCAN, lines them up. An alloy's conduction edge is the centre of its lowest unfolded valley. Its valence edge comes from the centre of its cell's three top levels, split again by the standard three-band formula, with its parents' calculated splitting under this strain and the cell's own strength of spin–orbit coupling.", "check_against_measurements": {"summary": "Against 14 measured junctions between families, the barrier for holes missed by 0.38 eV on average and by up to 0.75. Ten have germanium or its tin alloy as one side, six of them from one laboratory, and all ten steps came out too large in size. Only two join a III–V to a II–VI, and both came out about 0.2 eV too small. The other two, with silicon and copper chloride, came out 0.6 eV too small, and silicon-rich layers were left out of these rules after that was seen. Ten were measured on (001), where the offset depends on the interface's make-up, and all were calculated on (110). Barriers for electrons missed by 0.34 on average, their changes were no better than predicting none, and the gaps weren't scored.", "properties": {"barrier for holes": {"bar": "missed, with values 0.38 eV off on average against a bar of 0.34, though its error in a change is 0.17 where predicting no change has 0.49", "least_change_taken_as_resolved": "0.65 eV"}}, "failed": {"barrier for electrons": "an error in a change of 0.34 eV, against a bar of 0.17 and 0.33 for predicting no change"}}, "limits": "The atoms are at rest and the interfaces abrupt. Each layer is taken as coherent and uniform, whether or not it could be grown so. This method's gaps are mostly too small, by up to about 0.3 eV in cubic III–V compounds, 0.5 in cubic II–VI ones and 0.9 in ZnO, so it can close a narrow gap that is really open. Real interfaces between families mix and dope each other, which is left out. Against the centre of the top levels in cells of 256 atoms, in r²SCAN without spin–orbit coupling, an alloy's valence edge was mostly within 0.04 eV, but up to 0.12 too low in alloys of very unlike anions, whose highest, partly localised level lay up to 0.18 above it. The small cell also mixes the valleys, so the conduction edge can lie 0.3 eV above the cell's lowest level, and is then uncertain by about 0.1.", "definition": "A barrier is the step in energy that a carrier meets in passing from the first layer into the second, as the mean of the superlattice's two interfaces. For electrons it is the second layer's conduction edge less the first's, and for holes the first layer's valence edge less the second's.", "barriers_eV": {"HSE06": {"electrons": 0.12, "holes": 0.768}, "HSE06 with spin–orbit coupling": {"electrons": 0.12, "holes": 0.745}}, "alignment_as_calculated": "of type I, with both carriers in the first layer, though its smaller barrier is near enough to zero for the method's error to change the type", "first_layer": {"material": "InAs0.625P0.375", "cell": "one special quasirandom structure of 32 atoms", "unstrained_a_by_Vegards_law_A": 6.011, "mean_strain_in_plane_percent": 1.25, "strain_along_growth_axis_percent": -0.86, "mean_tensile_stress_in_plane_GPa": 1.5, "mean_bond_lengths_A": {"In–As": 2.642, "In–P": 2.578}, "band_gap_eV": {"HSE06": 0.562, "HSE06 with spin–orbit coupling": 0.51}, "HSE06_valleys_above_conduction_edge_eV": {"Γ": [0.0], "L": [1.01, 1.01, 1.19, 1.19], "X": [1.55, 1.55, 1.57], "Δ": [1.62, 1.62, 1.64]}, "splitting_of_top_two_valence_bands_from_its_parents_under_this_strain_eV": 0.1, "small_cells_own_highest_level_above_the_valence_edge_eV": 0.014, "structure_before_relaxing": {"cell_A": [[8.607, 0.0, 0.0], [0.0, 12.172, 0.0], [0.0, 0.0, 8.438]], "symbols": ["In", "As", "In", "As", "In", "As", "In", "As", "In", "As", "In", "As", "In", "As", "In", "P", "In", "As", "In", "As", "In", "As", "In", "P", "In", "P", "In", "P", "In", "P", "In", "P"], "positions_A": [[0.0, 0.0, 1.055], [0.0, 1.522, 3.164], [2.152, 3.043, 3.164], [2.152, 4.564, 1.055], [0.0, 0.0, 5.274], [0.0, 1.522, 7.383], [2.152, 3.043, 7.383], [2.152, 4.564, 5.274], [0.0, 6.086, 1.055], [0.0, 7.608, 3.164], [2.152, 9.129, 3.164], [2.152, 10.65, 1.055], [0.0, 6.086, 5.274], [0.0, 7.608, 7.383], [2.152, 9.129, 7.383], [2.152, 10.65, 5.274], [4.303, 0.0, 1.055], [4.303, 1.522, 3.164], [6.455, 3.043, 3.164], [6.455, 4.564, 1.055], [4.303, 0.0, 5.274], [4.303, 1.522, 7.383], [6.455, 3.043, 7.383], [6.455, 4.564, 5.274], [4.303, 6.086, 1.055], [4.303, 7.608, 3.164], [6.455, 9.129, 3.164], [6.455, 10.65, 1.055], [4.303, 6.086, 5.274], [4.303, 7.608, 7.383], [6.455, 9.129, 7.383], [6.455, 10.65, 5.274]]}, "structure_after_relaxing": {"cell_A": [[8.607, 0.0, 0.0], [0.0, 12.172, 0.0], [0.0, 0.0, 8.428]], "symbols": ["In", "As", "In", "As", "In", "As", "In", "As", "In", "As", "In", "As", "In", "As", "In", "P", "In", "As", "In", "As", "In", "As", "In", "P", "In", "P", "In", "P", "In", "P", "In", "P"], "positions_A": [[-0.053, -0.059, 1.053], [-0.017, 1.506, 3.176], [2.157, 3.021, 3.162], [2.172, 4.6, 1.053], [-0.001, -0.106, 5.267], [-0.017, 1.506, 7.358], [2.157, 3.021, 7.372], [2.168, 4.603, 5.267], [-0.0, 6.1, 1.054], [-0.013, 7.647, 3.176], [2.198, 9.108, 3.207], [2.163, 10.638, 1.053], [-0.05, 6.053, 5.268], [-0.013, 7.647, 7.359], [2.198, 9.108, 7.328], [2.166, 10.635, 5.267], [4.353, -0.04, 1.054], [4.319, 1.507, 3.177], [6.448, 3.069, 3.209], [6.437, 4.598, 1.053], [4.305, -0.087, 5.268], [4.319, 1.507, 7.358], [6.448, 3.069, 7.325], [6.436, 4.601, 5.267], [4.307, 6.176, 1.054], [4.32, 7.64, 3.176], [6.412, 9.153, 3.163], [6.44, 10.63, 1.053], [4.351, 6.129, 5.267], [4.319, 7.64, 7.359], [6.412, 9.153, 7.371], [6.442, 10.634, 5.267]]}}, "second_layer": {"material": "Hg0.0625Cd0.9375S0.3125Se0.6875", "cell": "one special quasirandom structure of 32 atoms", "unstrained_a_by_Vegards_law_A": 6.039, "mean_strain_in_plane_percent": 0.78, "strain_along_growth_axis_percent": -0.84, "mean_tensile_stress_in_plane_GPa": 0.6, "mean_bond_lengths_A": {"Cd–S": 2.56, "Cd–Se": 2.649, "Hg–S": 2.581, "Hg–Se": 2.669}, "band_gap_eV": {"HSE06": 1.449, "HSE06 with spin–orbit coupling": 1.375}, "HSE06_valleys_above_conduction_edge_eV": {"Γ": [0.0], "L": [1.84, 1.84, 1.96, 1.94], "X": [2.55, 2.55, 2.55], "Δ": [2.65, 2.65, 2.64]}, "splitting_of_top_two_valence_bands_from_its_parents_under_this_strain_eV": 0.047, "small_cells_own_highest_level_above_the_valence_edge_eV": 0.015, "structure_before_relaxing": {"cell_A": [[8.607, 0.0, 0.0], [0.0, 12.172, 0.0], [0.0, 0.0, 8.501]], "symbols": ["Cd", "S", "Cd", "Se", "Cd", "Se", "Cd", "Se", "Cd", "Se", "Cd", "S", "Cd", "Se", "Cd", "Se", "Cd", "S", "Cd", "S", "Cd", "S", "Cd", "Se", "Hg", "Se", "Cd", "Se", "Cd", "Se", "Cd", "Se"], "positions_A": [[0.0, 0.0, 1.063], [0.0, 1.522, 3.188], [2.152, 3.043, 3.188], [2.152, 4.564, 1.063], [0.0, 0.0, 5.313], [0.0, 1.522, 7.438], [2.152, 3.043, 7.438], [2.152, 4.564, 5.313], [0.0, 6.086, 1.063], [0.0, 7.608, 3.188], [2.152, 9.129, 3.188], [2.152, 10.65, 1.063], [0.0, 6.086, 5.313], [0.0, 7.608, 7.438], [2.152, 9.129, 7.438], [2.152, 10.65, 5.313], [4.303, 0.0, 1.063], [4.303, 1.522, 3.188], [6.455, 3.043, 3.188], [6.455, 4.564, 1.063], [4.303, 0.0, 5.313], [4.303, 1.522, 7.438], [6.455, 3.043, 7.438], [6.455, 4.564, 5.313], [4.303, 6.086, 1.063], [4.303, 7.608, 3.188], [6.455, 9.129, 3.188], [6.455, 10.65, 1.063], [4.303, 6.086, 5.313], [4.303, 7.608, 7.438], [6.455, 9.129, 7.438], [6.455, 10.65, 5.313]]}, "structure_after_relaxing": {"cell_A": [[8.607, 0.0, 0.0], [0.0, 12.172, 0.0], [0.0, 0.0, 8.469]], "symbols": ["Cd", "S", "Cd", "Se", "Cd", "Se", "Cd", "Se", "Cd", "Se", "Cd", "S", "Cd", "Se", "Cd", "Se", "Cd", "S", "Cd", "S", "Cd", "S", "Cd", "Se", "Hg", "Se", "Cd", "Se", "Cd", "Se", "Cd", "Se"], "positions_A": [[0.061, -0.005, 1.115], [-0.006, 1.537, 3.151], [2.155, 2.915, 3.174], [2.142, 4.517, 1.072], [-0.002, 0.065, 5.232], [-0.006, 1.533, 7.43], [2.215, 2.971, 7.408], [2.158, 4.519, 5.276], [-0.07, 5.989, 1.057], [0.009, 7.614, 3.152], [2.152, 9.186, 3.112], [2.166, 10.719, 1.067], [0.002, 6.057, 5.295], [0.009, 7.617, 7.434], [2.147, 9.2, 7.476], [2.165, 10.714, 5.286], [4.245, 0.047, 1.063], [4.309, 1.53, 3.154], [6.451, 2.956, 3.117], [6.459, 4.498, 1.074], [4.306, 0.117, 5.289], [4.311, 1.52, 7.432], [6.392, 3.012, 7.47], [6.45, 4.51, 5.279], [4.362, 6.002, 1.065], [4.296, 7.633, 3.17], [6.458, 9.14, 3.173], [6.444, 10.727, 1.066], [4.303, 6.061, 5.289], [4.296, 7.633, 7.417], [6.463, 9.153, 7.414], [6.442, 10.721, 5.286]]}}, "superlattice_before_relaxing": {"cell_A": [[8.607, 0.0, 0.0], [0.0, 12.172, 0.0], [0.0, 0.0, 33.793]], "symbols": ["In", "As", "In", "As", "In", "As", "In", "As", "In", "As", "In", "As", "In", "As", "In", "P", "In", "As", "In", "As", "In", "As", "In", "P", "In", "P", "In", "P", "In", "P", "In", "P", "In", "As", "In", "As", "In", "As", "In", "As", "In", "As", "In", "As", "In", "As", "In", "P", "In", "As", "In", "As", "In", "As", "In", "P", "In", "P", "In", "P", "In", "P", "In", "P", "Cd", "S", "Cd", "Se", "Cd", "Se", "Cd", "Se", "Cd", "Se", "Cd", "S", "Cd", "Se", "Cd", "Se", "Cd", "S", "Cd", "S", "Cd", "S", "Cd", "Se", "Hg", "Se", "Cd", "Se", "Cd", "Se", "Cd", "Se", "Cd", "S", "Cd", "Se", "Cd", "Se", "Cd", "Se", "Cd", "Se", "Cd", "S", "Cd", "Se", "Cd", "Se", "Cd", "S", "Cd", "S", "Cd", "S", "Cd", "Se", "Hg", "Se", "Cd", "Se", "Cd", "Se", "Cd", "Se"], "positions_A": [[8.554, 12.113, 1.053], [8.59, 1.506, 3.176], [2.157, 3.021, 3.162], [2.172, 4.6, 1.053], [8.606, 12.066, 5.267], [8.59, 1.506, 7.358], [2.157, 3.021, 7.372], [2.168, 4.603, 5.267], [8.607, 6.1, 1.054], [8.594, 7.647, 3.176], [2.198, 9.108, 3.207], [2.163, 10.638, 1.053], [8.557, 6.053, 5.268], [8.594, 7.647, 7.359], [2.198, 9.108, 7.328], [2.166, 10.635, 5.267], [4.353, 12.132, 1.054], [4.319, 1.507, 3.177], [6.448, 3.069, 3.209], [6.437, 4.598, 1.053], [4.305, 12.085, 5.268], [4.319, 1.507, 7.358], [6.448, 3.069, 7.325], [6.436, 4.601, 5.267], [4.307, 6.176, 1.054], [4.32, 7.64, 3.176], [6.412, 9.153, 3.163], [6.44, 10.63, 1.053], [4.351, 6.129, 5.267], [4.319, 7.64, 7.359], [6.412, 9.153, 7.371], [6.442, 10.634, 5.267], [8.554, 12.113, 9.481], [8.59, 1.506, 11.604], [2.157, 3.021, 11.59], [2.172, 4.6, 9.481], [8.606, 12.066, 13.695], [8.59, 1.506, 15.786], [2.157, 3.021, 15.8], [2.168, 4.603, 13.695], [8.607, 6.1, 9.481], [8.594, 7.647, 11.604], [2.198, 9.108, 11.635], [2.163, 10.638, 9.481], [8.557, 6.053, 13.695], [8.594, 7.647, 15.786], [2.198, 9.108, 15.755], [2.166, 10.635, 13.695], [4.353, 12.132, 9.481], [4.319, 1.507, 11.604], [6.448, 3.069, 11.637], [6.437, 4.598, 9.481], [4.305, 12.085, 13.695], [4.319, 1.507, 15.786], [6.448, 3.069, 15.753], [6.436, 4.601, 13.695], [4.307, 6.176, 9.481], [4.32, 7.64, 11.604], [6.412, 9.153, 11.591], [6.44, 10.63, 9.481], [4.351, 6.129, 13.695], [4.319, 7.64, 15.787], [6.412, 9.153, 15.799], [6.442, 10.634, 13.695], [0.061, 12.167, 17.971], [8.601, 1.537, 20.007], [2.155, 2.915, 20.029], [2.142, 4.517, 17.928], [8.605, 0.065, 22.088], [8.601, 1.533, 24.286], [2.215, 2.971, 24.264], [2.158, 4.519, 22.132], [8.536, 5.989, 17.913], [0.009, 7.614, 20.008], [2.152, 9.186, 19.967], [2.166, 10.719, 17.923], [0.002, 6.057, 22.15], [0.009, 7.617, 24.289], [2.147, 9.2, 24.332], [2.165, 10.714, 22.142], [4.245, 0.047, 17.919], [4.309, 1.53, 20.009], [6.451, 2.956, 19.972], [6.459, 4.498, 17.929], [4.306, 0.117, 22.144], [4.311, 1.52, 24.287], [6.392, 3.012, 24.325], [6.45, 4.51, 22.135], [4.362, 6.002, 17.92], [4.296, 7.633, 20.026], [6.458, 9.14, 20.029], [6.444, 10.727, 17.922], [4.303, 6.061, 22.144], [4.296, 7.633, 24.273], [6.463, 9.153, 24.269], [6.442, 10.721, 22.142], [0.061, 12.167, 26.439], [8.601, 1.537, 28.475], [2.155, 2.915, 28.498], [2.142, 4.517, 26.396], [8.605, 0.065, 30.556], [8.601, 1.533, 32.754], [2.215, 2.971, 32.732], [2.158, 4.519, 30.6], [8.536, 5.989, 26.381], [0.009, 7.614, 28.476], [2.152, 9.186, 28.436], [2.166, 10.719, 26.391], [0.002, 6.057, 30.619], [0.009, 7.617, 32.758], [2.147, 9.2, 32.8], [2.165, 10.714, 30.61], [4.245, 0.047, 26.387], [4.309, 1.53, 28.478], [6.451, 2.956, 28.441], [6.459, 4.498, 26.398], [4.306, 0.117, 30.613], [4.311, 1.52, 32.756], [6.392, 3.012, 32.794], [6.45, 4.51, 30.603], [4.362, 6.002, 26.389], [4.296, 7.633, 28.494], [6.458, 9.14, 28.497], [6.444, 10.727, 26.391], [4.303, 6.061, 30.613], [4.296, 7.633, 32.741], [6.463, 9.153, 32.738], [6.442, 10.721, 30.61]]}, "superlattice_after_relaxing": {"cell_A": [[8.607, 0.0, 0.0], [0.0, 12.172, 0.0], [0.0, 0.0, 33.793]], "symbols": ["In", "As", "In", "As", "In", "As", "In", "As", "In", "As", "In", "As", "In", "As", "In", "P", "In", "As", "In", "As", "In", "As", "In", "P", "In", "P", "In", "P", "In", "P", "In", "P", "In", "As", "In", "As", "In", "As", "In", "As", "In", "As", "In", "As", "In", "As", "In", "P", "In", "As", "In", "As", "In", "As", "In", "P", "In", "P", "In", "P", "In", "P", "In", "P", "Cd", "S", "Cd", "Se", "Cd", "Se", "Cd", "Se", "Cd", "Se", "Cd", "S", "Cd", "Se", "Cd", "Se", "Cd", "S", "Cd", "S", "Cd", "S", "Cd", "Se", "Hg", "Se", "Cd", "Se", "Cd", "Se", "Cd", "Se", "Cd", "S", "Cd", "Se", "Cd", "Se", "Cd", "Se", "Cd", "Se", "Cd", "S", "Cd", "Se", "Cd", "Se", "Cd", "S", "Cd", "S", "Cd", "S", "Cd", "Se", "Hg", "Se", "Cd", "Se", "Cd", "Se", "Cd", "Se"], "positions_A": [[8.566, 12.139, 1.151], [8.592, 1.613, 3.202], [2.154, 3.128, 3.189], [2.175, 4.641, 1.055], [8.608, 12.165, 5.285], [8.592, 1.609, 7.373], [2.158, 3.122, 7.388], [2.167, 4.709, 5.293], [8.607, 6.098, 1.122], [8.594, 7.752, 3.162], [2.198, 9.224, 3.222], [2.164, 10.71, 1.055], [8.558, 6.165, 5.269], [8.595, 7.749, 7.369], [2.198, 9.214, 7.36], [2.166, 10.733, 5.296], [4.342, 12.183, 1.075], [4.318, 1.615, 3.16], [6.452, 3.175, 3.248], [6.434, 4.634, 1.071], [4.305, 12.187, 5.257], [4.319, 1.608, 7.357], [6.45, 3.17, 7.358], [6.438, 4.706, 5.305], [4.306, 6.156, 1.228], [4.319, 7.753, 3.225], [6.411, 9.265, 3.192], [6.44, 10.729, 1.097], [4.351, 6.231, 5.305], [4.32, 7.748, 7.382], [6.413, 9.255, 7.39], [6.444, 10.737, 5.296], [8.555, 12.22, 9.496], [8.592, 1.603, 11.62], [2.158, 3.114, 11.601], [2.173, 4.697, 9.497], [8.606, 12.182, 13.726], [8.598, 1.575, 15.829], [2.157, 3.042, 15.711], [2.163, 4.712, 13.692], [8.608, 6.197, 9.49], [8.593, 7.75, 11.61], [2.196, 9.216, 11.666], [2.164, 10.747, 9.512], [8.561, 6.174, 13.714], [8.599, 7.668, 15.864], [2.161, 9.159, 15.752], [2.164, 10.74, 13.739], [4.353, 12.243, 9.492], [4.321, 1.6, 11.63], [6.451, 3.167, 11.677], [6.439, 4.694, 9.517], [4.307, 12.199, 13.747], [4.31, 1.567, 15.863], [6.447, 3.09, 15.74], [6.442, 4.702, 13.741], [4.307, 6.27, 9.486], [4.32, 7.751, 11.585], [6.414, 9.261, 11.582], [6.441, 10.743, 9.486], [4.349, 6.217, 13.645], [4.315, 7.744, 15.701], [6.451, 9.158, 15.674], [6.446, 10.747, 13.679], [0.068, 12.144, 17.892], [8.602, 1.444, 19.988], [2.157, 2.832, 19.98], [2.178, 4.509, 17.913], [8.603, -0.03, 22.071], [8.599, 1.43, 24.274], [2.211, 2.877, 24.247], [2.159, 4.412, 22.105], [8.533, 5.977, 17.863], [0.006, 7.506, 20.035], [2.16, 9.051, 19.953], [2.159, 10.589, 17.882], [-0.001, 5.942, 22.163], [0.004, 7.518, 24.287], [2.148, 9.092, 24.288], [2.163, 10.613, 22.101], [4.238, -0.023, 17.938], [4.305, 1.434, 20.041], [6.444, 2.864, 19.912], [6.429, 4.47, 17.884], [4.305, 0.012, 22.164], [4.306, 1.423, 24.294], [6.391, 2.912, 24.284], [6.446, 4.401, 22.09], [4.377, 6.161, 17.591], [4.295, 7.495, 19.963], [6.444, 9.008, 20.014], [6.45, 10.62, 17.893], [4.302, 5.96, 22.103], [4.297, 7.522, 24.246], [6.457, 9.055, 24.248], [6.441, 10.618, 22.11], [0.058, 12.058, 26.426], [8.603, 1.431, 28.466], [2.155, 2.82, 28.488], [2.143, 4.42, 26.386], [8.602, -0.038, 30.549], [8.599, 1.467, 32.753], [2.229, 2.966, 32.854], [2.161, 4.393, 30.616], [8.535, 5.892, 26.379], [0.008, 7.505, 28.484], [2.153, 9.071, 28.389], [2.164, 10.608, 26.352], [-0.002, 5.92, 30.607], [-0.018, 7.567, 32.703], [2.149, 9.14, 32.762], [2.163, 10.618, 30.547], [4.246, -0.065, 26.382], [4.306, 1.428, 28.465], [6.451, 2.846, 28.396], [6.459, 4.398, 26.362], [4.309, 0.003, 30.587], [4.316, 1.432, 32.74], [6.382, 2.995, 32.829], [6.446, 4.386, 30.562], [4.366, 5.91, 26.383], [4.296, 7.517, 28.516], [6.456, 9.033, 28.512], [6.442, 10.609, 26.391], [4.306, 5.94, 30.639], [4.32, 7.569, 32.76], [6.457, 9.192, 32.883], [6.445, 10.614, 30.632]]}, "run_times": ["r²SCAN+rVV10 relaxation of a strained layer in VASP, 2 runs (32 atoms): 1,100 to 1,350 s each on 16 vCPUs (AMD EPYC, Intel Xeon).", "r²SCAN and HSE06 levels of a strained layer in VASP, 2 runs (32 atoms): 1,914 to 2,032 s each on 16 vCPUs (AMD EPYC, Intel Xeon).", "r²SCAN levels of a strained layer, without and with spin–orbit coupling, in VASP, 2 runs (32 atoms): 630 to 642 s each on 16 vCPUs (AMD EPYC, Intel Xeon).", "r²SCAN relaxation of the superlattice in VASP (128 atoms): 2,227 s on 60 vCPUs (AMD EPYC)."]}